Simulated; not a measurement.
{"formula": "Na3In3CrO8", "space_group": "R-3m", "property": "relaxed structure and formation energy", "method": {"name": "r²SCAN+U (U = 1 eV on Cr)", "program": "dft", "known_error": "On oxides and halides with a U in our tests, it missed measured formation enthalpies by 0.03 eV per atom and volumes by 1% on average. Its competing phases and elements may have used any of our builds. Put on one zero, their energies agreed within 0.13 meV per atom in nine of ten, but about one magnetic run in fifty ended in another state."}, "notes": ["A learned potential took the relaxation's first steps, and DFT finished it. No distortion of lower symmetry was looked for, except any that an order of spins or orbitals brings, so the crystal may be unstable against one.", "The hull is built from a list of measured and predicted phases of these elements, in the same method. Most of those were relaxed by a learned potential and then loosely by DFT, which in a few left the potential's cell as it was.", "The energies of the metals with a U, and of O₂, F₂ and Cl₂, each have a shift that is fitted to measured formation enthalpies.", "A label such as O1 counts that element's sites, in the structure's order.", "The formation energy is relative to bcc Na, tetragonal In, Cr's fitted energy and O₂'s fitted energy.", "Our list of phases has no other structure of this formula, so none was compared.", "Its gap is called direct or indirect in the zone of the magnetic cell, which is twice as large as the crystal's primitive cell and folds its bands.", "In our tests on oxides, the gap in r²SCAN with a U missed measured ones by 0.5 eV on average, and was about as often too wide as too narrow.", "r²SCAN+U can choose the wrong magnetic order, or give one to a crystal that really has none."], "caution": "Some of these results are doubtful; see the notes after them.", "values": {"formation_energy_eV_per_atom": -1.932, "energy_above_hull_meV_per_atom": 82, "band_gap_eV": 1.0, "gap_is_direct": true, "least_direct_gap_eV": 1.0, "density_g_per_cm3": 5.2, "volume_Å3_per_atom": 12.63, "magnetic_order": "antiferromagnetic", "kind_of_order_is_decided_in_this_method": true, "net_moment_μB_per_formula_unit": 0.0, "dimensions_of_bonding": 3, "is_polar": false, "nearest_neighbours_Å": {"Cr–O": 1.96, "In–O": 2.16, "Na–O": 2.41}, "neighbours": {"Na": "6 O at 2.41 Å [NaO₆ octahedron, angles 73 to 107°]", "In": "6 O (2 at 2.16 and 4 at 2.20 Å) [InO₆ octahedron, angles 75 to 105°]", "Cr": "6 O at 1.96 Å [CrO₆ octahedron, angles 87 to 93°]", "O1": "3 In at 2.16 Å and 3 Na at 2.41 Å", "O2": "1 Cr at 1.96 Å, 2 In at 2.20 Å and 2 Na at 2.41 Å"}, "shortest_distances_of_other_pairs_Å": {"Na–Na": 3.17, "In–In": 3.17, "In–Cr": 3.17, "Na–In": 3.28, "Na–Cr": 3.28}, "lowest_mixture_of_other_formulas": [{"formula": "NaInO2", "space_group": "R-3m", "share_of_atoms": 0.444, "formation_energy_eV_per_atom": -1.954, "structure_is_from": "the Materials Project"}, {"formula": "In2O3", "space_group": "Ia-3", "share_of_atoms": 0.222, "formation_energy_eV_per_atom": -1.94, "structure_is_from": "the Materials Project"}, {"formula": "NaCrO2", "space_group": "R-3m", "share_of_atoms": 0.178, "formation_energy_eV_per_atom": -2.273, "structure_is_from": "the Materials Project"}, {"formula": "Na2CrO4", "space_group": "Cmcm", "share_of_atoms": 0.156, "formation_energy_eV_per_atom": -2.0, "structure_is_from": "the Materials Project"}], "energy_above_that_mixture_meV_per_atom": 82}, "structure": {"cell": {"a": 6.34, "c": 16.322}, "sites": [["Na", "9d", 0.5, 0, 0.5], ["In", "9e", 0.5, 0, 0], ["Cr", "3a", 0, 0, 0], ["O", "6c", 0, 0, 0.2628], ["O", "18h", 0.1496, 0.8504, 0.0652]], "relaxed_in": "r²SCAN+U (U = 1 eV on Cr)", "before_relaxation": {"source": "a calculated one from the Alexandria database", "space_group": "R-3m", "cell": {"a": 6.423, "c": 16.655}, "sites": [["Na", "9d", 0.5, 0, 0.5], ["In", "9e", 0.5, 0, 0], ["Cr", "3a", 0, 0, 0], ["O", "6c", 0, 0, 0.2631], ["O", "18h", 0.1497, 0.8503, 0.0652]]}}, "notes_on_the_results": {"notes": ["Through its 6 O, Na shares edges with 4 Na, 4 In and 2 Cr, and corners with 6 In. Through its 6 O, In shares edges with 4 Na, 4 In and 2 Cr, and corners with 6 Na. Through its 6 O, Cr shares edges with 6 Na and 6 In.", "Occupations of the d shells' natural orbitals, out of 1 for each spin, with U = 1 eV on Cr: Cr, majority 0.98 × 2, 0.42 × 2, 0.29 and minority 0.33 × 2, 0.17, 0.12 × 2.", "The electrons with a U may settle in several states, and this is the lowest that a search found in this cell."]}, "run_times": {"relaxation_and_ground_state": ["The learned potential PET-OMat, first guess at the structure, which DFT may not use (15 atoms): 8 s on 4 vCPUs (AMD EPYC).", "r²SCAN+U single point, 8 runs: from 8 s (15 atoms, 4×4×4 k-mesh, light settings) to 38 s (15 atoms, 6×6×6 k-mesh, spin-polarised) on 4 vCPUs (Intel Xeon), summing to 2.6 min.", "r²SCAN+U single point, 3 runs (30 atoms, spin-polarised): from 13 s (32 k-points, light settings) to 37 s (108 k-points) on 16 vCPUs (Intel Xeon), summing to 66 s.", "r²SCAN+U search for the lowest filling of the orbitals, 2 runs (spin-polarised, light settings): 36 s (30 atoms, 9 k-points) and 2.2 min (15 atoms, 16 k-points) on 4 vCPUs (Intel Xeon).", "r²SCAN+U relaxation (15 atoms, 100 k-points, spin-polarised, 6 steps): 10 s on 16 vCPUs (Intel Xeon).", "r²SCAN+U single point with band energies, 2 runs (30 atoms, 108 k-points, spin-polarised): 20 s (bands at 23 k-points) and 1.9 min (bands at 62 k-points) on 16 vCPUs.", "Together these used 78 vCPU-minutes."]}}